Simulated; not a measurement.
{"formula": "PbYInBr6", "space_group": "P-31c", "property": "band gap", "method": {"name": "HSE06, without phonons or spin–orbit coupling, but for the values that name the coupling", "program": "dft", "known_error": "In our tests on ten halides of Tl or Pb, HSE06 without spin–orbit coupling missed the measured gap by 0.3 eV on average, either way."}, "notes": ["The change that spin–orbit coupling makes to the gap is from HSE06 made self-consistent with it.", "In our tests on five halides of Tl or Pb, HSE06's gap with the coupling was 0.4 to 1.0 eV narrower than the measured one."], "structure": {"cell": {"a": 7.541, "c": 13.361}, "sites": [["Pb", "2c", "1/3", "2/3", 0.25], ["Y", "2d", "2/3", "1/3", 0.25], ["In", "2b", 0, 0, 0], ["Br", "12i", 0.0221, 0.3759, 0.6277]], "relaxed_in": "r²SCAN+rVV10", "starting_structure": "a calculated one from the Alexandria database"}, "values": {"band_gap_eV": 3.77, "gap_type": "direct", "valence_top_at": "Γ", "conduction_bottom_at": "Γ", "least_direct_gap_eV": 3.77, "band_gap_with_spin_orbit_eV": 3.07, "least_direct_gap_with_spin_orbit_eV": 3.07}, "ground_state": {"method": "r²SCAN+rVV10", "program": "dft", "energy_above_hull_meV_per_atom": 36, "band_gap_eV": 3.31, "band_gap_with_spin_orbit_eV": 2.62, "magnetic_order": "none"}, "run_times": {"this_property": ["HSE06 single point with band energies, 2 runs (18 atoms, 12 k-points): 23 s (bands at 1 k-point) and 62 s (bands at 4 k-points) on 16 vCPUs (Intel Xeon).", "HSE06+SOC single point with band energies (18 atoms, 12 k-points, bands at 1 k-point): 97 s on 32 vCPUs (AMD EPYC).", "Together these used 74 vCPU-minutes."]}}